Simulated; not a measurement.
{"formula": "BaSnGeO5", "space_group": "C2/c", "property": "phonon spectrum", "method": {"name": "harmonic phonons by finite displacements in r²SCAN", "program": "Our DFT code for the forces and phonopy 4.13 for the interpolation, with our own scripts for the force constants and sums", "known_error": "In our tests of r²SCAN, 11 of 136 crystals with a measured structure had an imaginary mode, and in 7 crystals whose lowest mode was at 20i to 73i cm⁻¹, VASP's lay within 9 cm⁻¹ of it."}, "notes": ["The LO–TO splitting is from Born charges and ε∞ found by perturbation theory in our DFT code with r²SCAN.", "The optical frequencies at Γ are without the shift of the longitudinal modes.", "The zone's boundary is listed only where a wave doubles the cell.", "A negative frequency is an imaginary one.", "Wavevectors q are in the reciprocal axes of the conventional cell. After ≡ comes the shortest equivalent one.", "The values leave out spin–orbit coupling.", "The remaining notes are on the crystal's structure and ground state.", "The gap in r²SCAN is typically 20 to 30% too narrow, by our tests."], "caution": "Some of these results are doubtful; see the notes after them.", "values": {"has_imaginary_modes": true, "most_imaginary_frequency_cm-1": -22, "most_imaginary_at": "q = (0, 2/5, 0)", "highest_frequency_cm-1": 830, "optical_frequencies_at_gamma_cm-1": [25, 61, 83, 118, 127, 127, 128, 156, 176, 191, 202, 203, 204, 221, 225, 230, 233, 256, 256, 262, 267, 292, 300, 318, 356, 359, 371, 389, 396, 401, 423, 435, 444, 474, 482, 634, 659, 666, 676, 690, 697, 761, 768, 780, 817], "highest_longitudinal_frequency_at_gamma_cm-1": 830, "frequencies_at_zone_boundary_cm-1": {"q = (1/2, 1/2, 1/2)": [28, 66, 88, 92, 102, 105, 110, 114, 125, 149, 165, 171, 177, 190, 198, 199, 219, 222, 225, 239, 247, 257, 276, 291, 299, 300, 318, 324, 359, 379, 389, 393, 408, 424, 460, 467, 480, 484, 660, 667, 677, 682, 709, 714, 755, 757, 810, 828], "q = (1, 0, 0) ≡ (0, 1, 0)": [34, 51, 69, 88, 98, 105, 116, 117, 129, 134, 147, 178, 189, 193, 198, 202, 219, 219, 230, 233, 247, 251, 273, 302, 304, 305, 308, 339, 360, 366, 389, 393, 423, 447, 448, 458, 479, 496, 626, 672, 676, 695, 712, 753, 763, 778, 781, 810], "q = (1/2, 1/2, 0)": [38, 53, 64, 93, 100, 105, 108, 129, 129, 135, 142, 164, 169, 188, 189, 204, 210, 211, 242, 252, 257, 268, 280, 288, 292, 301, 318, 344, 345, 383, 387, 402, 404, 429, 460, 461, 471, 503, 652, 665, 670, 694, 703, 742, 766, 767, 781, 818], "q = (0, 0, 1/2)": [50, 50, 70, 70, 94, 94, 112, 112, 145, 145, 168, 168, 195, 195, 206, 206, 221, 221, 233, 233, 249, 249, 269, 269, 301, 301, 350, 350, 365, 365, 400, 400, 411, 411, 443, 443, 478, 478, 659, 659, 679, 679, 704, 704, 762, 762, 825, 825], "q = (1, 0, 1/2) ≡ (0, 1, 1/2)": [61, 61, 86, 86, 94, 94, 119, 119, 146, 146, 165, 165, 184, 184, 205, 205, 210, 210, 228, 228, 264, 264, 277, 277, 302, 302, 332, 332, 352, 352, 390, 390, 436, 436, 458, 458, 476, 476, 670, 670, 684, 684, 707, 707, 758, 758, 817, 817]}, "dispersion_cm-1": {"(ζ, 0, 0)": {"ζ = 0": [0, 0, 0, 25, 62, 83, 118, 127, 128, 128, 160, 176, 192, 202, 204, 214, 225, 230, 233, 253, 256, 262, 262, 267, 300, 318, 330, 356, 371, 373, 389, 396, 401, 423, 444, 474, 478, 482, 634, 659, 676, 690, 696, 754, 761, 768, 781, 817], "ζ = 1/2*": [38, 50, 65, 77, 78, 118, 123, 127, 127, 133, 149, 163, 179, 183, 192, 203, 223, 225, 227, 255, 257, 258, 275, 294, 294, 297, 317, 339, 355, 376, 384, 403, 409, 421, 451, 463, 489, 492, 651, 673, 677, 684, 702, 753, 757, 765, 782, 816], "ζ = 1": [34, 51, 69, 88, 98, 105, 116, 117, 129, 134, 147, 178, 189, 193, 198, 202, 219, 219, 230, 233, 247, 251, 273, 302, 304, 305, 308, 339, 360, 366, 389, 393, 423, 447, 448, 458, 479, 496, 626, 672, 676, 695, 712, 753, 763, 778, 781, 810]}, "(0, ζ, 0)": {"ζ = 0": [0, 0, 0, 25, 61, 83, 118, 127, 128, 128, 156, 178, 191, 202, 203, 204, 221, 225, 233, 233, 256, 257, 263, 292, 300, 304, 318, 359, 371, 379, 391, 396, 401, 435, 444, 462, 474, 508, 634, 659, 666, 676, 697, 757, 768, 780, 781, 817], "ζ = 1/3*": [-27, 31, 45, 69, 76, 88, 115, 118, 128, 129, 155, 165, 186, 194, 207, 210, 214, 220, 231, 240, 256, 266, 266, 291, 298, 305, 320, 356, 361, 376, 386, 392, 424, 432, 450, 457, 473, 506, 632, 661, 671, 684, 696, 755, 767, 780, 781, 815], "ζ = 1/2*": [-19, 40, 54, 75, 94, 108, 114, 115, 125, 127, 155, 157, 180, 191, 206, 212, 212, 219, 230, 245, 252, 264, 271, 292, 297, 308, 320, 346, 363, 373, 386, 390, 430, 437, 453, 453, 472, 504, 629, 663, 675, 693, 694, 754, 766, 780, 781, 814], "ζ = 1": [34, 51, 69, 88, 98, 105, 116, 117, 129, 134, 147, 178, 189, 193, 198, 202, 219, 219, 230, 233, 247, 251, 273, 302, 304, 305, 308, 339, 360, 366, 389, 393, 423, 447, 448, 458, 479, 496, 626, 672, 676, 695, 712, 753, 763, 778, 781, 810]}, "(0, 0, ζ)": {"ζ = 0": [0, 0, 0, 25, 69, 83, 118, 127, 127, 128, 156, 176, 194, 202, 204, 205, 225, 230, 233, 243, 256, 258, 262, 267, 300, 309, 318, 356, 371, 389, 396, 401, 409, 423, 436, 444, 474, 482, 634, 659, 667, 676, 690, 745, 761, 768, 817, 826], "ζ = 1/8*": [-14, 20, 35, 43, 71, 85, 114, 124, 131, 131, 159, 176, 192, 200, 203, 208, 225, 227, 235, 241, 255, 260, 262, 264, 300, 308, 321, 356, 371, 384, 399, 400, 410, 421, 436, 445, 474, 481, 638, 660, 666, 676, 690, 742, 761, 767, 818, 827], "ζ = 1/4*": [17, 38, 59, 62, 81, 88, 107, 120, 134, 137, 165, 174, 189, 197, 201, 213, 223, 225, 237, 237, 253, 256, 264, 265, 300, 306, 329, 357, 369, 376, 398, 404, 411, 416, 438, 445, 475, 480, 647, 664, 665, 677, 690, 734, 761, 764, 820, 827], "ζ = 1/2": [50, 50, 70, 70, 94, 94, 112, 112, 145, 145, 168, 168, 195, 195, 206, 206, 221, 221, 233, 233, 249, 249, 269, 269, 301, 301, 350, 350, 365, 365, 400, 400, 411, 411, 443, 443, 478, 478, 659, 659, 679, 679, 704, 704, 762, 762, 825, 825]}}, "density_of_states": {"bin_width_cm-1": 50, "percent_of_modes": [2, 8, 11, 9, 11, 10, 6, 8, 5, 8, 0, 0, 1, 8, 3, 5, 3], "percent_imaginary": 0.2}, "mean_frequency_cm-1": null, "zero_point_energy_meV_per_atom": null, "vibrational_entropy_J_per_K_mol_atoms": null, "isochoric_heat_capacity_J_per_K_mol_atoms": null}, "structure": {"cell": {"a": 7.101, "b": 9.57, "c": 7.412, "beta": 113.46}, "sites": [["Ba", "4e", 0, 0.3382, 0.25], ["Sn", "4a", 0, 0, 0], ["Ge", "4e", 0, 0.6918, 0.25], ["O", "4e", 0, 0.0688, 0.25], ["O", "8f", 0.096, 0.2026, 0.6099], ["O", "8f", 0.1896, 0.4205, 0.9142]], "relaxed_in": "r²SCAN", "starting_structure": "a calculated one from the Alexandria database"}, "ground_state": {"method": "r²SCAN", "program": "our DFT code", "energy_above_hull_meV_per_atom": 19, "magnetic_order": "none"}, "notes_on_the_results": {"notes": ["The force constants are from frozen waves at 6 distinct wavevectors, on a superlattice that is at least 11 Å across. One more wave was calculated, where the interpolation was imaginary.", "There are imaginary modes at 1 of the 7 wavevectors that were calculated. The lowest calculated mode is 22i cm⁻¹ at q = (0, 2/5, 0). It has 47% of its kinetic energy on Ba, 22% on O, 18% on Sn and 14% on Ge, and moves the atoms mostly along c. O moves furthest. So the crystal would probably distort at 0 K, unless zero-point motion prevents it. Heat can make such a structure stable, which harmonic phonons can't show.", "The sums over the modes don't count as values, since they need every mode to be real. With every imaginary mode, which is 0.2% of all, taken as a real one of the same size, the sums over the zone give a mean frequency of 350 cm⁻¹, a zero-point energy of 65.0 meV per atom, and at 298 K an entropy of 21.6 and a heat capacity of 19.2 J/(K·mol of atoms). The lowest gap in the spectrum runs from 508 to 626 cm⁻¹.", "The dispersion's lines are in the reciprocal axes of the conventional cell, and run from Γ up to the wave that doubles the primitive cell. A point with * is interpolated, which is least sure for the lowest branches, and can make a real mode imaginary. At ζ = 0 the longitudinal modes have their shift for that direction. A mode with * that lies below the lowest calculated one may be the interpolation's own error. Here the interpolation may well make the lowest modes too soft."]}, "run_times": {"this_property": ["Our DFT code, r²SCAN single point, 2 runs (16 atoms): 18 s (96 k-points) and 21 s (100 k-points) on 4 vCPUs (AMD EPYC).", "Our DFT code, r²SCAN single point, 136 runs: from 7 s (16 atoms, 96 k-points) to 52 s (80 atoms, 20 k-points) on 16 vCPUs, summing to 47 min.", "Our DFT code, r²SCAN DFPT permittivity and Born charges with their ground state (16 atoms, 45 k-points, further k-points of its own for the field's response): 21 s on 16 vCPUs (AMD EPYC).", "phonopy, phonon spectrum and thermal properties from given force constants (16 atoms): 5 s on 4 vCPUs (AMD EPYC).", "phonopy, phonon density of states from given force constants (16 atoms): 3 s on 4 vCPUs (AMD EPYC).", "phonopy, phonon dispersion from given force constants (16 atoms): 2 s on 4 vCPUs (AMD EPYC).", "Together these used 13 vCPU-hours."]}}